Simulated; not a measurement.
{"reaction": "[In(SiH3)3]2 → 2 In(SiH3)3", "what": "Splitting the dimer of tris(silyl)indium, in the gas", "ligands": {"SiH3": "silyl"}, "about": "Each species is calculated as one uncharged molecule in vacuum, in its lowest form found, whatever its form in a real solid, liquid or vapour. Molecules are chosen to fill series, and some have never been made.", "series": ["Splitting the dimer of M(SiH3)3, in the gas", "Splitting the dimer of InZ3, in the gas"], "method": {"program": "The DFT code, in Gaussian basis sets, with all electrons and scalar relativity (X2C).", "structures": "Shapes, conformers and spins were searched with the learned potential OrbMol-v2. The lowest few of each spin were then relaxed in PBE0-D3(BJ), which also gave the harmonic vibrations. That used x2c-TZVPPall on C and H, and the energies' basis on other atoms.", "energies": "Single points on those structures, each with a search for lower electronic states, in x2c-TZVPPall (quadruple zeta from K on) with added diffuse functions, and with no counterpoise correction. Open shells are unrestricted, and so is a singlet where that lowers it. Each species has the spin that is lowest in ωB97M-V, which is the main method. ωB97M(2) is a double hybrid.", "CCSD(T)": "On restricted Hartree–Fock orbitals, in x2c-TZVPPall, plus MP2's change on going to x2c-QZVPPall with added diffuse functions. Hf to Hg instead have cc-pwCVTZ-PP and cc-pwCVQZ-PP, with core potentials. The valence is correlated, with any shells just under it, and the rest is frozen. It isn't extrapolated to a complete basis.", "thermal_terms": "An ideal gas at 1 bar, of rigid rotors with PBE0-D3(BJ)'s unscaled harmonic vibrations. The entropy of modes under about 100 cm⁻¹ is damped by Grimme's formula. Only one conformer counts, so entropies and free energies of floppy molecules are rough. All the methods share these terms, and the spin–orbit shift.", "charges_and_bond_orders": "Intrinsic charges and spin populations come from the DFT code's own form of intrinsic atomic orbitals, and bond orders are Wiberg–Mayer indices in similar orbitals.", "spin_orbit_coupling": "Its shift is that of self-consistent two-component PBE0, in a triple-zeta basis with spin–orbit core potentials on heavy atoms. A light degenerate radical has its first-order lowering instead, and a free F, Cl or Br atom has its hydride's shift plus that lowering (an atom's from the DFT code's built-in PBE atom)."}, "check_against_measurements": "This reaction counts as unchecked, as the check had too few cases like it. On 20 measured enthalpies of splitting dimers (halides of Li, Na, K, Al, Ga, In, Sn and Fe, and Al2Me6), ωB97M-V is off by a mean of 5 kJ/mol (3.1%), and passes the marks that were set beforehand.", "check_of_the_search": "Of 139 random reactions that were searched again, with 2.5 times the effort and other random starts, 0 of 263 species and 2 of 32 saddles came out over 4 kJ/mol lower. The largest fall in a barrier was 41 kJ/mol (13%). The reaction enthalpies moved by a mean of 0.1 kJ/mol (0.04%). That leaves out 1 whose repeat hadn't ended.", "products_less_reactants": {"enthalpy_at_298_K_kJ_per_mol": {"ωB97M-V": 70.0, "PBE0-D3(BJ)": 82.9, "r²SCAN-D4": 81.0, "ωB97M(2)": 71.2, "CCSD(T)": 71.0}, "agreement": "The 5 values agree on its sign. They span 13 kJ/mol, or 18% of ωB97M-V's.", "its_parts_kJ_per_mol": {"ωB97M-V electronic energy": 76.2, "spin–orbit shift": -0.4, "PBE0-D3(BJ) zero-point energy": -5.4, "heating to 298 K": -0.4}, "PBE0-D3(BJ)_entropy_at_298_K_J_per_mol_K": 182, "ωB97M-V_Gibbs_energy_at_1_bar_kJ_per_mol": {"298 K": 16, "500 K": -22, "700 K": -58}, "D3(BJ)_dispersion's_part_of_PBE0's_value_kJ_per_mol": 38.5}, "ceilings_on_the_rate": {"method": "A rough ceiling, as no path was searched: the equilibrium constant, times the rate at which the two products would rejoin if every collision of hard spheres 5 Å across did so, and at most kT/h. A barrier to rejoining, a change of spin or the need to line up makes the real rate lower, perhaps by powers of ten. It's the forward rate alone, in the high-pressure limit, so a small molecule at a reactor's pressure can be far slower, and a surface far faster. The rates aren't checked against measurements, and an error of 10 kJ/mol changes one 8-fold at 300 °C. The methods share their entropies, whose error can be tenfold too, and isn't in the spread.", "200 °C": {"log10_of_the_rate_per_s": {"ωB97M-V": 11.1, "PBE0-D3(BJ)": 9.7, "r²SCAN-D4": 9.9, "ωB97M(2)": 11.0, "CCSD(T)": 11.0}, "spread_across_methods_in_powers_of_ten": 1.4, "in_ωB97M-V": {"set_by": "the products' parting", "ΔH_kJ_per_mol": 67, "log10_of_the_prefactor_of_exp(−ΔH/RT)_per_s": 18.6}}, "300 °C": {"log10_of_the_rate_per_s": {"ωB97M-V": 12.4, "PBE0-D3(BJ)": 11.2, "r²SCAN-D4": 11.4, "ωB97M(2)": 12.3, "CCSD(T)": 12.3}, "spread_across_methods_in_powers_of_ten": 1.2, "in_ωB97M-V": {"set_by": "the products' parting", "ΔH_kJ_per_mol": 66, "log10_of_the_prefactor_of_exp(−ΔH/RT)_per_s": 18.4}}, "400 °C": {"log10_of_the_rate_per_s": {"ωB97M-V": 13.1, "PBE0-D3(BJ)": 12.3, "r²SCAN-D4": 12.5, "ωB97M(2)": 13.1, "CCSD(T)": 13.1}, "spread_across_methods_in_powers_of_ten": 0.8, "at the cap that kT/h sets": ["ωB97M-V", "ωB97M(2)", "CCSD(T)"]}}, "species": [{"species": "[In(SiH3)3]2", "name": "tris(silyl)indium dimer", "formula": "H18In2Si6", "spin": "singlet", "starts_relaxed": {"by the learned potential": 40, "by DFT, until clearly higher": 5}, "in_PBE0-D3(BJ)": {"bonds_to_the_centre": [{"ligand": "SiH3", "count": 4, "distances_Å": {"In–Si": 2.566}, "bond_order": 0.93, "relaxed_force_constant_N_per_m": 120, "ligand's_intrinsic_charge_e": -0.06}, {"ligand": "SiH3", "count": 2, "binds": "bridging", "distances_Å": {"In–Si": [2.738, 2.851]}, "sum_of_those_bonds'_orders": 1.0, "ligand's_intrinsic_charge_e": -0.03}], "angles_degrees": {"Si–In–Si": [96, 97, 107, 108, 117, 133]}, "distance_between_the_centres_Å": 2.958, "bond_order_between_the_centres": 0.39, "centre's_charge_e": {"intrinsic": 0.04, "Bader": 0.33}, "dipole_moment_D": 1.36, "highest_filled_level_eV": -7.03, "orbital_gap_eV": 5.21, "zero_point_energy_kJ_per_mol": 383.2, "entropy_at_298_K_J_per_mol_K": 676, "strongest_harmonic_infrared_bands_[cm⁻¹,km/mol]": [[832, 1166], [841, 895], [940, 224], [2203, 615], [2219, 226]], "atoms_Å": "In 0.000 0.000 0.000; Si 2.441 -0.660 -0.438; H 3.267 -0.283 0.743; H 2.997 0.037 -1.630; H 2.587 -2.125 -0.654; Si -2.148 -0.245 -1.373; H -2.385 -1.662 -1.763; H -3.333 0.207 -0.592; H -2.096 0.568 -2.619; Si 0.495 2.678 0.287; H -0.161 3.683 1.191; H 1.959 2.869 0.445; H 0.077 3.058 -1.089; In -0.719 1.380 2.516; Si -3.244 1.783 2.364; H -3.553 2.588 1.154; H -3.957 0.482 2.272; H -3.744 2.514 3.559; Si 1.271 1.783 4.089; H 1.993 3.016 3.678; H 2.209 0.633 4.006; H 0.833 1.938 5.502; Si -0.340 -1.441 2.298; H 0.992 -1.967 2.688; H -1.184 -2.534 1.747; H -1.016 -1.042 3.583"}}, {"species": "In(SiH3)3", "name": "tris(silyl)indium", "formula": "H9InSi3", "spin": "singlet", "starts_relaxed": {"by the learned potential": 16, "by DFT, until clearly higher": 3}, "in_PBE0-D3(BJ)": {"bonds_to_the_centre": [{"ligand": "SiH3", "count": 3, "distances_Å": {"In–Si": 2.585}, "bond_order": 0.96, "relaxed_force_constant_N_per_m": 114, "ligand's_intrinsic_charge_e": -0.11}], "angles_degrees": {"Si–In–Si": [120, 121]}, "centre's_charge_e": {"intrinsic": 0.32, "Bader": 0.46}, "dipole_moment_D": 0.05, "highest_filled_level_eV": -7.05, "orbital_gap_eV": 4.51, "zero_point_energy_kJ_per_mol": 188.9, "entropy_at_298_K_J_per_mol_K": 429, "strongest_harmonic_infrared_bands_[cm⁻¹,km/mol]": [[829, 1105], [934, 113], [2183, 262], [2197, 251], [2206, 278]], "atoms_Å": "In 0.000 0.000 0.000; Si -2.071 0.353 -1.506; H -3.299 -0.227 -0.895; H -1.849 -0.346 -2.805; H -2.341 1.785 -1.807; Si 1.706 1.921 0.294; H 1.063 3.063 1.005; H 2.915 1.530 1.070; H 2.162 2.426 -1.032; Si 0.386 -2.260 1.194; H 1.689 -2.847 0.772; H 0.448 -2.053 2.669; H -0.676 -3.266 0.921"}}], "notes_on_the_results": {"remarks": ["The dimer is bridged by 2 SiH3."]}, "run_times": ["search over shapes, conformers and spins, with the learned potential OrbMol-v2, 2 runs (13 to 26 atoms): 36 to 372 s each on 4 vCPUs (AMD EPYC).", "PBE0-D3(BJ) relaxations and vibrations, in the DFT code (26 atoms): 1,572 s on 16 vCPUs (AMD EPYC).", "single points in four functionals, with PBE0's charges and bond orders, in the DFT code (26 atoms): 158 s on 16 vCPUs (AMD EPYC).", "PBE0-D3(BJ) relaxations and vibrations, in the DFT code (13 atoms): 221 s on 8 vCPUs (AMD EPYC).", "single points in four functionals, with PBE0's charges and bond orders, in the DFT code (13 atoms): 71 s on 8 vCPUs (AMD EPYC).", "PBE0 single points without and with spin–orbit coupling, in the DFT code (26 atoms): 47 s on 8 vCPUs (AMD EPYC).", "CCSD(T) in a triple-zeta basis, and MP2 in a quadruple-zeta one, in the DFT code (26 atoms): 37 s on one H200.", "PBE0 single points without and with spin–orbit coupling, in the DFT code (13 atoms): 14 s on 4 vCPUs (AMD EPYC).", "CCSD(T) in a triple-zeta basis, and MP2 in a quadruple-zeta one, in the DFT code (13 atoms): 58 s on 16 vCPUs (AMD EPYC)."]}